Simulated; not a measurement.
{"formula": "Sr3Ag4Sn2", "space_group": "C2/m", "property": "electric field gradients and quadrupole couplings", "method": {"name": "r²SCAN", "program": "dft", "known_error": "In our tests on 74 crystals, 83 quadrupole couplings of various elements lay typically 10% from the measured ones, and within 25% four times in five, though small ones can be far off."}, "notes": ["The gradients are for atoms at rest. Vzz is the tensor's principal value of largest size. A coupling is the size of eQVzz/h, for the isotope's tabulated quadrupole moment Q (Stone, IAEA, INDC(NDS)-0833, 2021). A site's number counts its element's sites in the structure's order.", "Spin–orbit coupling is left out, which can move the gradients at and beside Sn. In our tests it moved some heavy elements' by next to nothing, and Bi's in Bi₂Se₃ by over half."], "caution": "Some of these results are doubtful; see the notes after them.", "structure": {"cell": {"a": 11.594, "b": 4.874, "c": 9.373, "beta": 110.79}, "sites": [["Sr", "2a", 0, 0, 0], ["Sr", "4i", 0.3544, 0, 0.3113], ["Ag", "4i", 0.0984, 0, 0.4262], ["Ag", "4i", 0.2776, 0, 0.9408], ["Sn", "4i", 0.3549, 0, 0.6882]], "relaxed_in": "r²SCAN", "starting_structure": "a calculated one from the Alexandria database"}, "values": {"sites": {"Sr1": {"Vzz_1e21_V_per_m2": 2.05, "asymmetry": 0.97, "Vzz_axis": "along c", "isotope": "87Sr", "quadrupole_coupling_size_MHz": 15.1, "highest_NQR_line_MHz": 2.32}, "Sr2": {"Vzz_1e21_V_per_m2": -0.92, "asymmetry": 0.13, "Vzz_axis": "at 53° to its shortest bond (to Ag)", "isotope": "87Sr", "quadrupole_coupling_size_MHz": 6.77, "highest_NQR_line_MHz": 1.13}, "Ag1": {"Vzz_1e21_V_per_m2": -8.04, "asymmetry": 0.37}, "Ag2": {"Vzz_1e21_V_per_m2": 13.2, "asymmetry": 0.39}, "Sn": {"Vzz_1e21_V_per_m2": 13.1, "asymmetry": 0.39}}}, "ground_state": {"method": "r²SCAN", "program": "dft", "energy_above_hull_meV_per_atom": 68, "magnetic_order": "none"}, "notes_on_the_results": {"notes": ["At Ag1, Ag2 and Sn, a coarser mesh of k-points may change the gradient by up to a quarter, or by 0.04 × 10²¹ V/m² where it is small.", "Where the asymmetry is near 1, Vzz's sign and axis say little."]}, "run_times": {"this_property": ["r²SCAN single point with electric field gradients, 2 runs (9 atoms): 24 s (1,728 k-points) and 24 s (810 k-points) on 16 vCPUs (AMD EPYC)."]}}